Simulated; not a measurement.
{"formula": "CaSc2AlO", "space_group": "P4/mmm", "property": "plasma frequency and Fermi velocity", "method": {"name": "r²SCAN", "program": "The DFT code and BoltzTraP2 26.3.1", "known_error": "In our tests on 28 metals, its plasma frequencies missed the measured ones by 13% in the median and were mostly too high, most of all in the magnets Fe and FeSn, at 1.7 and 2.6 times the measured."}, "notes": ["BoltzTraP2 interpolated the bands from 210 irreducible k-points. The sums over the Fermi surface are at 300 K, without spin–orbit coupling. The plasma frequency is Drude's, unscreened. All electrons are taken to have one mean free path λ, which isn't calculated. Correlations that make electrons heavier are left out."], "values": {"plasma_frequency_eV": 2.89, "rms_fermi_velocity_1e5_m_per_s": 3.45, "resistivity_times_mean_free_path_1e-16_ohm_m2": 20.5, "lowest_plasma_frequency_eV": 2.63, "highest_plasma_frequency_eV": 3.02, "resistivity_times_mean_free_path_along_best_axis_1e-16_ohm_m2": 18.2, "resistivity_times_mean_free_path_along_worst_axis_1e-16_ohm_m2": 27.3}, "structure": {"cell": {"a": 4.441, "c": 4.639}, "sites": [["Ca", "1a", 0, 0, 0], ["Sc", "2e", 0, 0.5, 0.5], ["Al", "1c", 0.5, 0.5, 0], ["O", "1b", 0, 0, 0.5]], "relaxed_in": "r²SCAN", "starting_structure": "a calculated one from the Alexandria database"}, "ground_state": {"method": "r²SCAN", "program": "dft", "energy_above_hull_meV_per_atom": 79, "magnetic_order": "none"}, "notes_on_the_results": {"notes": ["The plasma frequency is 3.02 eV in the ab plane and 2.63 along c, with a root mean square of 2.89. On their own k-mesh, these sums have 0.49 states per eV and atom at the Fermi level.", "The resistivity times λ is 18.2 × 10⁻¹⁶ Ω m² in the ab plane and 27.3 along c, with a harmonic mean of 20.5."]}, "run_times": {"this_property": ["r²SCAN single point with band energies, 3 runs (5 atoms, 490 k-points): from 8 s (bands at 90 k-points) to 9 s (bands at 210 k-points) on 4 vCPUs, summing to 25 s.", "BoltzTraP2, band interpolation and Boltzmann transport, 2 runs (5 atoms, 3 bands): 3 s (90 irreducible k-points) and 4 s (210 irreducible k-points) on 4 vCPUs (AMD EPYC).", "Together these used 2.1 vCPU-minutes."]}}